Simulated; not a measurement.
{"formula": "Ba2ThIrO6", "space_group": "Fm-3m", "property": "magnetic ordering temperature, exchange couplings and magnons", "method": {"name": "r²SCAN linear response, with a classical Monte Carlo", "program": "The DFT code and UppASD 6.0.2"}, "notes": ["These values belong to the calculated collinear order, which may well not be the real one, and another order would have others.", "The spins are turned slightly, with all the electrons free to relax, and the energy is mapped on E = −Σ J e·e over pairs of unit vectors, so a positive J favours parallel spins.", "The Curie–Weiss temperature is much rougher than an ordering temperature, and can have the wrong sign where couplings compete.", "A coupling's neighbours are the number of such pairs that an atom of its first site has, on average.", "The values leave out spin–orbit coupling.", "The remaining notes are on the crystal's structure and ground state.", "Without a U, r²SCAN can turn an insulating oxide or halide with moments into a metal.", "The magnetic orders were compared without spin–orbit coupling, which is strong on Ir, and can change which is lowest.", "r²SCAN can give a metal moments that are too large, or that the real one lacks, and can choose the wrong order."], "caution": "Some of these results are doubtful; see the notes after them.", "values": {"curie_temperature_K": 213, "mean_field_temperature_K": 288, "curie_weiss_temperature_K": 288, "model_keeps_the_order": true, "magnon_bandwidth_meV": 208, "spin_wave_stiffness_meV_Å2": 616, "exchange_stiffness_pJ_per_m": 1.6, "mean_spins_with_what_they_induce_μB": {"Ir": 1.0}, "chief_couplings": [{"pair": "Ir–Ir", "distance_Å": 6.04, "neighbours": 12, "J_meV": 6.86}, {"pair": "Ir–Ir", "distance_Å": 8.54, "neighbours": 6, "J_meV": 1.08}, {"pair": "Ir–Ir", "distance_Å": 10.46, "neighbours": 24, "J_meV": -0.59}]}, "structure": {"cell": {"a": 8.541}, "sites": [["Ba", "8c", 0.25, 0.25, 0.25], ["Th", "4a", 0, 0, 0], ["Ir", "4b", 0.5, 0.5, 0.5], ["O", "24e", 0.2654, 0, 0]], "relaxed_in": "r²SCAN", "starting_structure": "a calculated one from the Alexandria database"}, "ground_state": {"method": "r²SCAN", "program": "dft", "energy_above_hull_meV_per_atom": 23, "magnetic_order": "ferromagnetic"}, "notes_on_the_results": {"notes": ["An oxide or a halide without a gap is often a false metal, whose couplings can be far from the real crystal's.", "In this calculation it is a metal.", "All of one atom's couplings add up to: Ir +74.3 meV. The model fades them out between 12 and 24 Å, and each sum is of the faded ones, though the chief couplings are given whole.", "In the model this order is stable against every small turn, so no spiral, canting or other order lies lower.", "Moments this small change their size as they turn, which the model leaves out, so the temperatures may be wrong by a factor of two or more.", "The magnons are from linear spin-wave theory without anisotropy. The higher magnons would be broadened by the electrons' spin flips. The model holds these small moments at a fixed size, so its magnons may be far off.", "The response is on a k-mesh of 512 points, with a smearing of 0.1 eV.", "A metal's distant couplings converge slowly. In our test on 142 metals of up to 16 atoms, by the force theorem, a k-mesh 1.5 times as fine, with the couplings faded out by 36 Å, changed the mean-field temperature by a median 1%. It changed those stiffnesses and magnon speeds that we would give as values by a median 3%, and one in ten by over 14%, and it reversed the order's stability against small turns in 9 of the metals.", "The remaining notes are on the crystal's structure and ground state.", "The gap with spin–orbit coupling isn't given, since it didn't pass our checks.", "The Ir ions lie on a symmetry axis and, by a rough count from the net moment, may have their d level partly filled. Uniform strains that split it led to no clearly lower state, but no run started from a Jahn–Teller distortion that alternates from ion to ion. So r²SCAN could have missed a gap that needs such a distortion, or an order of the orbitals or charges."]}, "run_times": {"this_property": ["r²SCAN single point (10 atoms, 5×5×5 k-mesh, spin-polarised, light settings): 12 s on 4 vCPUs (Intel Xeon).", "r²SCAN single point with exchange couplings (10 atoms, 8×8×8 k-mesh, spin-polarised): 3.6 min on 4 vCPUs (Intel Xeon).", "UppASD, classical Heisenberg Monte Carlo temperature scan with the model's ground state and spin waves (1 spin and 184 couplings per cell, supercells of some thousands of spins): 3.5 min on 2 vCPUs (AMD EPYC).", "Together these used 22 vCPU-minutes."]}}